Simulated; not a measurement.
{"property": "core-level binding energies and their shifts (XPS)", "molecule": "HfI4", "molecule_name": "hafnium tetraiodide", "structure_from": "One conformer of a single free molecule, which r²SCAN+rVV10 in our DFT code relaxed from the learned potential OrbMol's. Some such vapours are largely dimers, and some of these compounds may never have been made.", "series": ["Core levels of compounds of Hf, as free molecules, changing the ligands", "Core levels of the compounds MI4, as free molecules, changing the central atom M"], "definition": "A binding energy is the energy that takes one electron out of that atom's core shell, with the other electrons relaxed and the nuclei held, as in the main line of an X-ray photoelectron spectrum (XPS). It counts from the vacuum level. A shift is this line less the other, so that a positive one is a higher binding energy. Its initial-state part is the change in the depth of the shell's Kohn–Sham level without a hole, and its final-state part is the rest, which is negative where the hole is better screened. Satellites, multiplets and vibrations are left out.", "method": "Plane-wave PAW DFT in VASP 6.6.1, in r²SCAN, HSE06, RPBE and PBEsol, all on that one structure, with a cutoff of 450 eV, real-space projectors, Gaussian smearing of 0.05 eV and a cube 15 Å wide, with the Coulomb kernel cut off. The PAW files are Hf_sv_GW and I. Each energy is the difference of two self-consistent total energies, with and without the hole (ΔSCF). The hole is spherical and has no spin, and the rest of the core is frozen. The runs have no spin. The electron leaves the molecule. With a hole the bands' fillings are held, with few or no empty bands, so VASP's warnings of too few bands and of their order are expected. The energy is minimised until a step gains under 3 meV, or for at most 40 steps (twice, if those still gain over 30), in PBEsol from the ground state's orbitals, and then in each other functional from the last one's. That aims at the state which grows out of the ground state, though where the hole pulls an empty level down, electrons can drift into it. Charges are Bader's, from critic2, and count the hole's own. They're only a rough guide to a shift, since a hole makes its atom's basin swell, and the border between two atoms of one element moves easily.", "scale": "The calculation gives only differences, so each functional is made to match one measured line of each element, which no shift depends on: Hf 4f7/2 at 14.2 eV from the Fermi level in hafnium (as given by the X-Ray Data Booklet), with HSE06 made to match r²SCAN on HfCl4 gas instead; I 3d5/2 at 627.56 eV in HI gas (as given by Beach, 1985). ", "known_errors": "Our lab check was on free molecules. r²SCAN missed 90 measured shifts between two gases or two atoms of one by 0.14 eV on average, or 7% of their mean size (HSE06 by 0.16 eV, RPBE by 0.21 eV and PBEsol by 0.17 eV), and by 0.8 at most, and had the right sign in 86 of the 86 of 0.2 eV or more. That met our own marks. It didn't cover all of this molecule's elements. A transition metal's own line in a compound is less sure: r²SCAN missed 6 measured shifts of Ti, Cr, Fe and Co between gases by 0.45 eV on average, or 18% (HSE06 by 0.30 eV). The scale of Hf is set in a metallic crystal, and carries over to other materials less well. On such scales r²SCAN's binding energies of gases were off from measurements by -0.1 to +0.1 eV for Sn, -1.2 to -0.3 eV for Ti, -1.1 to -0.3 eV for Cr, +0.3 to +0.4 eV for Fe and +0.2 to +0.9 eV for Co (at most 0.3%), and no other element was tested. A distance between such a line and another element's has that error too, and shifts between like compounds should be surer. On the molecules by which we chose the PAW files, r²SCAN's shifts differed on average from those of all-electron PySCF, whose whole core relaxes, by 0.04 eV for Hf (2%; 3 molecules; 0.25 eV in the final-state part alone) and 0.05 eV for I (1%; 3 molecules; 0.32 eV in the final-state part alone). A line also depends on its structure: bonds 0.02 Å shorter moved one molecule's Hf 4f by 0.22 eV.", "second_code": "PySCF repeated the shifts on the same structures, also with a spherical hole that has no spin, but always in the line's own shell, and with the whole core relaxed. Its r²SCAN has all electrons, scalar relativity (X2C), and Dyall's triple-zeta basis, with its core functions on the hole's atom. That missed 84 of our check's measured shifts by 0.14 eV on average, or 7%, where VASP's r²SCAN missed them by 0.13.", "lines": [{"line": "Hf 4f7/2", "atom": "Hf1", "which_is": "Hf bonded to 4 I", "atoms_like_it_with_itself": 1, "bond_lengths_ang": {"I": [2.66, 2.66, 2.66, 2.66]}, "binding_energy_eV": {"r²SCAN": 23.29, "HSE06": 23.34, "RPBE": 22.92, "PBEsol": 22.96}, "shifts": [{"from": "free HfCl4's Hf bonded to 4 Cl", "eV": {"r²SCAN": -0.98, "HSE06": -0.93, "RPBE": -1.0, "PBEsol": -0.93}, "initial-state_part_in_r²SCAN_eV": -0.07, "final-state_part_in_r²SCAN_eV": -0.91}], "that_shift_in_PySCF": {"eV": {"r²SCAN": null}, "why_null": {"r²SCAN": "It didn't converge with the hole on its atom."}}, "in_r²SCAN": {"bader_charge_without_and_with_the_hole_e": [1.93, 1.67]}}, {"line": "I 3d5/2", "atom": "I2", "which_is": "I bonded to Hf", "atoms_like_it_with_itself": 4, "bond_lengths_ang": {"Hf": [2.66]}, "binding_energy_eV": {"r²SCAN": 626.3, "HSE06": 626.34, "RPBE": 626.22, "PBEsol": 626.32}, "shifts": [{"from": "free HI's I bonded to H", "eV": {"r²SCAN": -1.26, "HSE06": -1.22, "RPBE": -1.34, "PBEsol": -1.24}, "initial-state_part_in_r²SCAN_eV": -0.01, "final-state_part_in_r²SCAN_eV": -1.25}], "that_shift_in_PySCF": {"eV": {"r²SCAN": -1.15}}, "in_r²SCAN": {"bader_charge_without_and_with_the_hole_e": [-0.48, 0.16]}}], "agreement_of_the_functionals": {"shifts_whose_sign_they_agree_on": 2, "shifts_whose_sign_they_disagree_on": 0, "their_mean_span": "0.09 eV, or 8% of the shifts' mean size"}, "structure": {"about": "In Å. The atoms with lines are numbered.", "atoms": ["Hf1 0.00 0.00 0.00", "I2 -0.84 2.49 0.41", "I -1.79 -1.31 -1.47", "I 2.34 0.05 -1.27", "I 0.29 -1.23 2.34"]}, "run_times": ["a molecule's ground state and core hole in PySCF, in r²SCAN, 2 runs (5 atoms): 310 to 944 s each on 16 vCPUs (AMD EPYC)."]}